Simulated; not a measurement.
{"formula": "LaScAg2Sn2", "space_group": "P3m1", "property": "band gap", "method": {"name": "HSE06, without phonons or spin–orbit coupling, but for the values that name the coupling", "program": "dft", "known_error": "In our tests HSE06 closed several narrow gaps, of up to 0.3 eV, and an optical one of 0.75 eV. A zero can also be false where the real crystal has a lower symmetry."}, "structure": {"cell": {"a": 4.686, "c": 7.623}, "sites": [["La", "1a", 0, 0, 0], ["Sc", "1a", 0, 0, 0.4952], ["Ag", "1b", "1/3", "2/3", 0.3303], ["Ag", "1c", "2/3", "1/3", 0.7398], ["Sn", "1b", "1/3", "2/3", 0.706], ["Sn", "1c", "2/3", "1/3", 0.2406]], "relaxed_in": "r²SCAN", "starting_structure": "a calculated one from the Open Quantum Materials Database"}, "values": {"band_gap_eV": 0.0, "band_gap_with_spin_orbit_eV": 0.0}, "ground_state": {"method": "r²SCAN", "program": "dft", "energy_above_hull_meV_per_atom": 6, "band_gap_eV": 0.0, "band_gap_with_spin_orbit_eV": 0.0, "magnetic_order": "none"}, "notes_on_the_results": {"notes": ["When HSE06 is made self-consistent with spin–orbit coupling, any gap is still under 0.05 eV."]}, "run_times": {"this_property": ["HSE06 single point with band energies (6 atoms, 144 k-points, bands at 2 k-points): 35 s on 16 vCPUs (AMD EPYC).", "HSE06+SOC single point with band energies (6 atoms, 144 k-points, bands at 2 k-points): 4.1 min on 16 vCPUs (AMD EPYC).", "Together these used 75 vCPU-minutes."]}}